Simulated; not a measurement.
{"material": "perovskite TbScO₃, stress-free", "wanted": "its permittivity, soft modes and gap, as a capacitor's dielectric", "series": ["perovskite AScO₃, stress-free: A changes"], "method": "Plane-wave PAW DFT in VASP 6.6.1 (a patched build, r10), at 0 K and without spin, in a neutral periodic cell, Tb₄Sc₄O₁₂. It has a cutoff of 600 eV, mostly the GW potentials, a correction for Pulay stress, and 16 k-points, moved a quarter of a step off Γ. The 4f shell of Tb is held in the core. The learned potential PET-MAD searched for distortions from 34 shaken starts, and PBEsol relaxed its lowest minimum. Each functional relaxed the atoms and the lattice itself, and went on downhill wherever a vibration at Γ was unstable, alone or with a strain, whose stiffness was taken from the learned potential. So only distortions with this cell's period were tried. Force constants are by central differences: along all 57 directions in PBEsol, and along the soft and polar ones (8 in r²SCAN+rVV10 and 8 in the LDA) in the others, with PBEsol's between the rest. Optical permittivities and Born charges are by perturbation theory, which VASP doesn't have for meta-GGAs. So each permittivity that is labelled r²SCAN+rVV10 has that functional's structure and forces, but PBEsol's optical part and Born charges on that structure. For fields of 1 MV/cm, the atoms are relaxed at fixed strain under the field's forces on their zero-field Born charges, with the symmetry that the field leaves. Gaps are on a finer mesh through Γ. A hybrid's is for the r²SCAN+rVV10 structure, as PBEsol's gap there plus the hybrid's change from it on a coarse mesh. The dielectric-dependent hybrid is PBE0 with its share of exact exchange set to 1 over PBEsol's mean optical permittivity there.", "definitions": "Permittivities are relative and at fixed strain, for one domain with classical ions at 0 K, and have no part from moving walls, hopping defects or carriers. a, b and c are the conventional axes of the ideal perovskite structure, as this cell deforms them. Where it shears them, values along a, b and c are along the three perpendicular directions that lie nearest to them. A mean is a third of the trace. A numerical range is for every force constant being 0.1 eV/Å² stiffer or softer, and a permittivity is given as over a value where a direction that carries a dipole is too flat to resolve. The permittivity between two fields is the change in electric displacement over the change in field, each applied to the relaxed cell. An axis's soft mode is the lowest transverse vibration that gives at least a tenth of the ions' permittivity along it, or else the one that gives most. Where several give about a tenth, a slight change in the forces can change which that is. A negative frequency is an imaginary one. A polar distortion is one that allows a polarisation which the ions on their ideal sites wouldn't, and may be only a dopant's off-centring. Shifts are from the nearest ideal sites, less the anions' mean shift. Their polarisation has no part from the electrons, and includes that of the atoms that move around a dopant or vacancy, which isn't ferroelectricity. Space groups hold within 0.012 Å, and coordinations are Hoppe's effective ones. A cell's framework is the bonds of the cations on Sc's sites, up to 1.3 times each one's mean length. The cell counts as its phase while it keeps most of the ideal framework's bonds, gains few others, and keeps roughly its shape, so it may be tilted, distorted, or rebuilt around a dopant.", "known_errors": ["Against measurements, where the first method is judged by marks that were set beforehand. In these checks alone, a cell with any polar distortion counts as having a 1/ε of 0, since none of the measured crystals is ferroelectric.", "1/ε of zirconates, hafnates, scandates and like perovskites at room temperature, in r²SCAN+rVV10, PBEsol and the LDA: 22 values are off by a mean 10%, 13% and 11%, or with signs −2.5%, −8% and −2.3% (mark 20%). That passes.", "1/ε between undoped oxides or their axes, in r²SCAN+rVV10, PBEsol and the LDA: 20 changes are off by 23%, 24% and 26% of their mean size (mark 50%); the sign is right in 20, 20 and 20 of 20 (mark 80%). That passes. Scored again afterwards, with each polar cell's own permittivity: 20 changes are off by 24%, 26% and 26% of their mean size; the sign is right in 20, 19 and 20 of 20.", "The permittivity in a field has no check against measurements for such oxides.", "Undoped oxides' soft modes at room temperature, in r²SCAN+rVV10, PBEsol and the LDA: 11 values are off by a mean 17%, 27% and 15%, or with signs −14%, −27% and −9% (mark 15%). That misses.", "Undoped oxides' lattice constants at room temperature, in r²SCAN+rVV10, PBEsol and the LDA: 12 values are off by a mean 0.2%, 0.3% and 1.2%, or with signs −0.2%, −0.3% and −1.2% (mark 0.5%). That passes.", "Undoped oxides' optical permittivity, which for the first method is PBEsol's on its structure, in r²SCAN+rVV10, PBEsol and the LDA: 7 values are off by a mean 15%, 16% and 15%, or with signs 15%, 16% and 15% (mark 10%). That misses.", "Undoped oxides' gaps, mostly optical ones, in HSE06, the dielectric-dependent hybrid, r²SCAN+rVV10, PBEsol and the LDA: 18 values are off by a mean 8%, 6%, 29%, 42% and 40%, or with signs −2.6%, 3.0%, −29%, −42% and −40% (mark 10%); 11 changes are off by 38%, 20%, 38%, 48% and 43% of their mean size (mark 50%); the sign is right in 10, 11, 10, 9 and 10 of 11 (mark 80%). That passes.", "A ferroelectric cell's permittivity is that of one frozen domain. So a dopant or strain that makes it more polar can lower it here, and yet raise it at room temperature, by bringing the Curie point nearer. No such permittivity has a check against measurements.", "A finer k-mesh moved a soft mode's force constant by up to 0.1 eV/Å² in rutile, anatase and SrTiO₃, which is about 3% of a permittivity of 100, and 30% of one of 1,000. Equivalent axes can differ by as much. Four cases were repeated whole on finer meshes, which moved their gaps by under 1%.", "In the first 63 repeats in Quantum ESPRESSO, with other potentials, PBEsol's 1/ε differed by a median 3%. Soft crystals differed more: KTaO₃'s permittivity was about 330 here and 2,500 there, and BaO's 109 and 75.", "The learned potential slightly favours polar forms. Of the first 135 cells that were searched again from another seed, two ended lower, by 1 and 4 meV per formula unit. "], "static_permittivity_along_a_b_c": {"r²SCAN+rVV10": [23.1, 23.1, 28.6], "PBEsol": [24.1, 24.1, 29.9], "LDA": [22.8, 22.8, 27.1]}, "mean_static_permittivity": {"r²SCAN+rVV10": 24.9, "PBEsol": 26.0, "LDA": 24.2}, "principal_static_permittivities": {"r²SCAN+rVV10": [21.4, 24.8, 28.6], "PBEsol": [22.3, 25.9, 29.9], "LDA": [21.1, 24.6, 27.1]}, "optical_permittivity_along_a_b_c": {"PBEsol on the r²SCAN+rVV10 structure": [4.9, 4.9, 4.64], "PBEsol": [4.9, 4.9, 4.63], "LDA": [4.93, 4.93, 4.65]}, "along c (the most polarisable axis in PBEsol)": {"static_permittivity's_numerical_range": {"r²SCAN+rVV10": [27.6, 29.7], "PBEsol": [28.9, 31.1], "LDA": [26.3, 28.0]}, "permittivity_between_fields_of_±1_MV_per_cm": {"r²SCAN+rVV10": 28.4, "PBEsol": 29.9, "LDA": 27.0}, "polarisation_gained_in_each_field_uC_per_cm2": {"r²SCAN+rVV10": [2.42, 2.42], "PBEsol": [2.56, 2.56], "LDA": [2.31, 2.31]}, "energy_stored_in_each_field_J_per_cm3": {"r²SCAN+rVV10": [1.19, 1.19], "PBEsol": [1.28, 1.28], "LDA": [1.15, 1.15]}}, "soft_mode_along_a_b_c_per_cm": {"r²SCAN+rVV10": [172, 172, 123], "PBEsol": [168, 168, 121], "LDA": [174, 174, 131]}, "its_share_of_the_ions'_permittivity": {"r²SCAN+rVV10": [0.27, 0.27, 0.64], "PBEsol": [0.27, 0.27, 0.63], "LDA": [0.28, 0.28, 0.62]}, "the_cell's_lowest_and_highest_optical_vibration_per_cm": {"PBEsol": [78, 660]}, "gap_eV": {"r²SCAN+rVV10": 5.07, "PBEsol": 4.51, "LDA": 4.49, "HSE06": 6.36, "dielectric-dependent hybrid": 6.68}, "dielectric-dependent_hybrid's_share_of_exact_exchange": 0.208, "space_group": {"r²SCAN+rVV10": "Pnma", "PBEsol": "Pnma", "LDA": "Pnma"}, "a_b_c_A": {"r²SCAN+rVV10": [3.938, 3.938, 3.942], "PBEsol": [3.927, 3.927, 3.936], "LDA": [3.897, 3.897, 3.891]}, "angles_deg": {"r²SCAN+rVV10": [90.0, 90.0, 93.0], "PBEsol": [90.0, 90.0, 93.0], "LDA": [90.0, 90.0, 93.1]}, "volume_per_formula_unit_A3": {"r²SCAN+rVV10": 61.06, "PBEsol": 60.62, "LDA": 58.99}, "mean_polar_shift_of_Sc_along_a_b_c_A": {"r²SCAN+rVV10": [0.0, 0.0, 0.0], "PBEsol": [0.0, 0.0, 0.0], "LDA": [0.0, 0.0, 0.0]}, "mean_angle_at_the_anions_that_join_octahedra_deg": {"r²SCAN+rVV10": 140.4, "PBEsol": 140.3, "LDA": 140.4}, "what_explains_them_in_r²SCAN+rVV10": {"by_element": {"Tb": {"mean_bond_A": 2.338, "shortest_bond_A": 2.228, "coordination": 5.9, "largest_shift_A": 0.37, "mean_PBEsol_born_charge_along_a_b_c_e": [4.02, 4.02, 3.48]}, "Sc": {"mean_bond_A": 2.093, "shortest_bond_A": 2.075, "coordination": 6.0, "largest_shift_A": 0.0, "mean_PBEsol_born_charge_along_a_b_c_e": [4.09, 4.09, 3.92]}, "O": {"largest_shift_A": 0.75, "mean_PBEsol_born_charge_along_a_b_c_e": [-2.7, -2.7, -2.47]}}, "framework's_bonds": {"ideal": 24, "lost": 0, "new": 0}, "valence_edge": {"over_the_mean_potential_at_the_oxygen_cores_eV": 121.55, "elements'_shares": {"O": 0.95}}, "conduction_edge": {"over_the_mean_potential_at_the_oxygen_cores_eV": 126.63, "elements'_shares": {"Sc": 0.82, "Tb": 0.1, "O": 0.08}}}, "r²SCAN+rVV10_structure": {"cell_A": [[3.834, 3.834, 0.0], [4.04, -4.04, 0.0], [0.0, 0.0, -7.884]], "fractional_positions": {"Tb": "0.9812 0.9372 0.5000; 0.0188 0.0628 0.0000; 0.5188 0.4372 0.5000; 0.4812 0.5628 0.0000", "Sc": "0.0000 0.5000 0.7500; 0.0000 0.5000 0.2500; 0.5000 0.0000 0.7500; 0.5000 0.0000 0.2500", "O": "0.1265 0.5534 0.5000; 0.8735 0.4466 0.0000; 0.3094 0.3063 0.8157; 0.3735 0.0534 0.5000; 0.3094 0.3063 0.1843; 0.6265 0.9466 0.0000; 0.1906 0.8063 0.8157; 0.1906 0.8063 0.1843; 0.8094 0.1937 0.6843; 0.6906 0.6937 0.6843; 0.8094 0.1937 0.3157; 0.6906 0.6937 0.3157"}}, "run_times": ["a search with the learned potential PET-MAD, 3 runs (10 to 20 atoms): 36 to 109 s each on 16 vCPUs (AMD EPYC).", "PBEsol relaxation in VASP, 6 runs (10 to 20 atoms): 31 to 195 s each on 16 vCPUs (AMD EPYC, Intel Xeon).", "PBEsol forces on displaced atoms in VASP, 2 runs (20 atoms): 630 to 2,062 s each on 16 vCPUs (AMD EPYC).", "r²SCAN+rVV10 relaxation in VASP, 3 runs (10 to 20 atoms): 217 to 916 s each on 16 vCPUs (AMD EPYC).", "PBEsol permittivity and Born charges by perturbation theory in VASP, 2 runs (20 atoms): 559 to 843 s each on 16 vCPUs (AMD EPYC).", "r²SCAN+rVV10 forces on displaced atoms in VASP, 2 runs (20 atoms): 643 to 675 s each on 16 vCPUs (AMD EPYC).", "r²SCAN+rVV10 relaxation under constant forces in VASP (20 atoms): 609 s on 16 vCPUs (AMD EPYC).", "r²SCAN+rVV10 levels on a fine mesh in VASP (20 atoms): 221 s on 16 vCPUs (AMD EPYC).", "PBEsol relaxation under constant forces in VASP (20 atoms): 126 s on 16 vCPUs (AMD EPYC).", "PBEsol levels on a fine mesh in VASP, 4 runs (10 to 20 atoms): 51 to 224 s each on 16 vCPUs (AMD EPYC, Intel Xeon).", "LDA relaxation in VASP, 3 runs (10 to 20 atoms): 51 to 169 s each on 16 vCPUs (AMD EPYC).", "LDA forces on displaced atoms in VASP (20 atoms): 520 s on 16 vCPUs (AMD EPYC).", "LDA permittivity and Born charges by perturbation theory in VASP (20 atoms): 427 s on 16 vCPUs (AMD EPYC).", "LDA relaxation under constant forces in VASP (20 atoms): 167 s on 16 vCPUs (AMD EPYC).", "LDA levels on a fine mesh in VASP (20 atoms): 155 s on 16 vCPUs (AMD EPYC).", "HSE06 single point in VASP, 3 runs (10 to 20 atoms): 341 to 431 s each on 32 vCPUs (AMD EPYC).", "dielectric-dependent hybrid single point in VASP (20 atoms): 420 s on 32 vCPUs (AMD EPYC)."]}